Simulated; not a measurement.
{"formula": "V4C2As", "space_group": "Pnma", "property": "relaxed structure and formation energy", "method": {"name": "r²SCAN", "program": "dft", "known_error": "On magnetic metals in our tests, it missed measured formation enthalpies by 0.08 eV per atom and volumes by 2% on average. Its competing phases and elements may have used any of our builds. Put on one zero, their energies agreed within 0.13 meV per atom in nine of ten, but about one magnetic run in fifty ended in another state."}, "notes": ["A learned potential took the relaxation's first steps, and DFT finished it. No distortion of lower symmetry was looked for, except any that an order of spins or orbitals brings, so the crystal may be unstable against one.", "The hull is built from a list of measured and predicted phases of these elements, in the same method. Most of those were relaxed by a learned potential and then loosely by DFT, which in a few left the potential's cell as it was.", "In our tests the cohesive energies of 22 transition metals missed by 0.4 eV per atom on average, and a compound carries its elements' errors in proportion.", "The states at the Fermi level are averaged over about 0.1 eV.", "A label such as V1 counts that element's sites, in the structure's order.", "Our list of phases has no other structure of this formula, so none was compared."], "caution": "Some of these results are doubtful; see the notes after them.", "structure": {"cell": {"a": 9.362, "b": 3.008, "c": 11.095}, "sites": [["V", "4c", 0.0327, 0.25, 0.2156], ["V", "4c", 0.1157, 0.25, 0.9765], ["V", "4c", 0.1972, 0.25, 0.6354], ["V", "4c", 0.4135, 0.25, 0.93], ["C", "4c", 0.4149, 0.25, 0.5971], ["C", "4c", 0.4494, 0.25, 0.1081], ["As", "4c", 0.2655, 0.25, 0.3258]], "relaxed_in": "r²SCAN", "before_relaxation": {"source": "a calculated one from the Alexandria database", "space_group": "Pnma", "cell": {"a": 9.417, "b": 3.009, "c": 11.19}, "sites": [["V", "4c", 0.034, 0.25, 0.2154], ["V", "4c", 0.1158, 0.25, 0.9766], ["V", "4c", 0.1972, 0.25, 0.6337], ["V", "4c", 0.4134, 0.25, 0.9305], ["C", "4c", 0.4148, 0.25, 0.5967], ["C", "4c", 0.4493, 0.25, 0.1092], ["As", "4c", 0.2659, 0.25, 0.3245]]}}, "values": {"formation_energy_eV_per_atom": -0.598, "energy_above_hull_meV_per_atom": 42, "cohesive_energy_eV_per_atom": 5.85, "band_gap_eV": 0.0, "states_at_fermi_level_per_eV_per_atom": 0.53, "unenhanced_sommerfeld_coefficient_mJ_per_K2_per_mol_of_atoms": 1.26, "density_g_per_cm3": 6.44, "volume_Å3_per_atom": 11.16, "magnetic_order": "antiferromagnetic", "kind_of_order_is_decided_in_this_method": false, "net_moment_μB_per_formula_unit": 0.0, "dimensions_of_bonding": 3, "is_polar": false, "nearest_neighbours_Å": {"V–C": 2.01, "V–As": 2.5}, "neighbours": {"V1 and V3": "3 C at 2.06 to 2.11 Å, 2 As at 2.50 to 2.62 Å and 11 V at 2.75 to 3.10 Å [more As from 3.49 Å]", "V2 and V4": "3 C at 2.01 to 2.05 Å, 2 As at 2.51 to 2.53 Å and 10 V at 2.69 to 3.01 Å", "C1 and C2": "6 V at 2.01 to 2.11 Å", "As": "8 V at 2.50 to 2.62 Å"}, "lowest_mixture_of_other_formulas": [{"formula": "V6C5", "space_group": "P3_112", "share_of_atoms": 0.629, "formation_energy_eV_per_atom": -0.662, "structure_is_from": "the Materials Project"}, {"formula": "V4As3", "space_group": "C2/m", "share_of_atoms": 0.28, "formation_energy_eV_per_atom": -0.629, "structure_is_from": "the Materials Project"}, {"formula": "V3As", "space_group": "Pm-3n", "share_of_atoms": 0.091, "formation_energy_eV_per_atom": -0.527, "structure_is_from": "the Materials Project"}], "energy_above_that_mixture_meV_per_atom": 42}, "notes_on_the_results": {"notes": ["Through its 3 C and 2 As, each V shares edges with 9 V, and corners with 11 V (V–C/As–V 90 to 176°).", "The formation energy is relative to bcc V, graphite and black As (not its usual form).", "The magnetic order is undecided, since the lowest states are too close to rank with confidence. Only some starts reach its moments, and DFT often gives such a metal moments that the real one lacks, so this one's may not be real."]}, "run_times": {"relaxation_and_ground_state": ["The learned potential PET-OMat, first guess at the structure, which DFT may not use (28 atoms): 12 s on 4 vCPUs (Intel Xeon).", "r²SCAN single point, 2 runs (28 atoms): 26 s (96 k-points, light settings) and 34 s (32 k-points, spin-polarised) on 4 vCPUs (Intel Xeon).", "r²SCAN single point, 26 runs: from 8 s (28 atoms, 108 k-points, light settings) to 3.2 min (56 atoms, 144 k-points, spin-polarised) on 16 vCPUs (Intel Xeon), summing to 23 min.", "r²SCAN relaxation, 5 runs (spin-polarised): from 80 s (28 atoms, 132 k-points, 7 steps) to 6.2 min (56 atoms, 80 k-points, 7 steps) on 16 vCPUs (Intel Xeon), summing to 13 min.", "r²SCAN single point with band energies (56 atoms, 144 k-points, bands at 192 k-points, spin-polarised): 6.5 min on 16 vCPUs (Intel Xeon).", "Together these used 11 vCPU-hours."]}}